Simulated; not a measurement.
{"material": "amorphous SiO₂/largely crystalline HfO₂ with an oxide layer of 75% La and 25% Sm", "family": "dipole layers between amorphous silica and largely crystalline hafnia", "design": {"dopant": "La", "codopant": "Sm", "share": 25}, "added_cations_1e14_per_cm2": {"La": 5.44, "Sm": 1.81}, "method": "Learned potentials made this structure. NEP89 quenched the two films, and PET-MAD relaxed them, and then, with every mass set to 25 u, melted the middle of the stack at 5000 K, held it at 3200 K for 4.5 ps, cooled it to 1400 K in 9 ps and then to 100 K, and relaxed it. r²SCAN in our DFT code at 500 eV (PAW, Γ point, dipole correction) then relaxed it for up to 12 steps, towards 0.12 eV/Å. Atoms tagged 0 stayed where the potentials put them, and those tagged 2 moved as one body. The undoped stacks' and crystalline oxides' values were calculated beforehand in our DFT code, with the same PAW files. A threshold shift is the vacuum step of a blank, which is the same stack with a layer of HfO₂, less this stack's. The learned potential is poor for open 4f shells, so it melted Y in place of Sm, and only the DFT relaxation tells the two apart. There Sm is trivalent, with its 4f electrons held in the core, so their levels are left out of the gap.", "check_against_measurements": "This method missed its check: for six elements, differences between mean shifts were 0.32 V off, where 0.25 was allowed and predicting no change gives 0.44. That supports a large change's direction, and not its size. The other quantities are unchecked. No measured shift was compared for Sm.", "limits": "There is no silicon channel, gate metal or fixed charge, and the layer was put at the interface by hand. The potentials have no explicit long-range electrostatics. PET-MAD's energies favour large dipoles more than r²SCAN's do, so it probably exaggerates differences between layers. The slab's free faces can set its gap. The melt's height is fixed by an assumed volume for each oxide, which the added thickness mostly repeats.", "note": "This is one small glass. Its step scatters from glass to glass by 0.6 to 1.2 V, depending on the layer, so only the mean of many is a prediction. A state's shares are as our DFT code divides it among the atoms, and another division would give other shares.", "caution": "Some of these results are doubtful; see the notes after them.", "zero_of_the_shifts": "The blank only adds HfO₂ to HfO₂, which should shift nothing, yet its vacuum step lies 0.26 ± 0.05 V from that of the stack with no layer, for an unknown cause. So the zero of these shifts is unsure by about that much, and those from the blank were mostly more negative than the measured ones.", "threshold_shift_of_all_cells_V": {"mean": -0.629, "standard_error": 0.072, "cells": 127, "mean_from_the_stack_with_no_layer": -0.373}, "r2SCAN": {"vacuum_step_hafnia_less_silica_eV": 0.424, "slab_gap_eV": 3.507, "highest_filled_state_shares": {"O": 0.95, "Si": 0.0, "Hf": 0.05, "La": 0.0, "Sm": 0.0}, "lowest_empty_state_shares": {"O": 0.68, "Si": 0.19, "Hf": 0.01, "La": 0.11, "Sm": 0.0}, "threshold_shift_V": -2.81, "largest_force_left_eV_per_angstrom": 0.109, "dopants": {"La": {"effective_coordination_number": 5.31, "oxygen_bond_angstrom": 2.417, "share_of_its_oxygens_on_Si": 0.48, "share_of_its_oxygens_on_Hf": 0.6}, "Sm": {"effective_coordination_number": 5.96, "oxygen_bond_angstrom": 2.377, "share_of_its_oxygens_on_Si": 0.33, "share_of_its_oxygens_on_Hf": 0.67}}, "Si_O_Si_bridges": 42, "oxygens_on_one_Si": 12, "O_O_bonds": 0}, "structure_from_the_learned_potentials": {"cell_angstrom": [10.5, 10.5, 30.0], "elements": "O Si Si Si O O O Si O O O Si Si O Si O Si Si Si O Si O O Si O O O Si Si O O O O O Si O O Si O O Si O O O O Si O O Si O O O O Si O Si O O O Si Si O O Si O O O O O O O O Hf O O Hf O O O O Hf O O Hf Hf O Hf O O O Hf O Hf O O O O O Hf O Hf O O O Hf O O Hf O O Hf Hf O O Hf O O O O Hf Hf O O O O Hf O Hf O O Hf O O O Hf O O O Hf O Hf O O Hf La O La La O O O La O O O La O O O Sm O O La Sm", "tags": "11100011111001000110111001011001110001011000001100101011000001110010000121212211121221122211111221212111221211112122221122111122221211222222112111111111111111111111", "positions_angstrom": [[3.751, 3.352, 12.733], [4.438, 2.969, 11.306], [6.651, 6.977, 9.383], [1.159, 3.825, 6.216], [6.919, 7.622, 6.232], [6.469, 1.469, 6.453], [10.392, 4.315, 10.219], [10.028, 4.308, 11.811], [10.341, 0.48, 13.755], [7.526, 0.605, 11.421], [5.981, 7.69, 10.66], [8.874, 3.632, 6.541], [10.361, 4.846, 8.716], [4.336, 1.833, 14.844], [3.841, 4.795, 6.02], [1.033, 4.197, 7.802], [7.846, 0.888, 7.13], [8.248, 1.242, 10.163], [3.479, 10.45, 10.392], [4.77, 3.497, 5.621], [7.358, 4.104, 10.792], [9.856, 0.824, 10.312], [8.362, 0.218, 15.571], [8.081, 8.376, 7.115], [1.217, 0.791, 8.452], [8.402, 4.49, 11.986], [1.856, 8.238, 7.633], [6.315, 7.692, 14.666], [0.533, 10.487, 9.638], [8.982, 2.022, 6.835], [10.392, 9.069, 9.085], [5.984, 3.464, 11.41], [4.219, 9.482, 11.44], [3.767, 7.05, 12.127], [2.26, 1.358, 7.35], [3.602, 4.779, 7.619], [3.718, 9.927, 8.843], [5.209, 2.25, 16.181], [2.317, 4.683, 5.427], [8.061, 2.866, 10.012], [3.169, 2.709, 14.152], [7.567, 8.204, 8.675], [1.594, 2.268, 6.201], [10.159, 4.002, 5.59], [4.715, 6.122, 5.698], [6.066, 3.047, 6.504], [5.908, 8.341, 13.167], [4.028, 1.439, 10.834], [0.318, 7.854, 8.109], [0.245, 6.421, 8.882], [1.825, 10.189, 10.663], [8.157, 9.908, 6.574], [2.73, 3.936, 15.092], [4.162, 3.597, 8.561], [10.483, 2.832, 12.303], [4.949, 8.083, 11.837], [7.372, 3.883, 5.979], [3.384, 2.216, 8.162], [7.768, 0.681, 8.716], [3.17, 9.232, 7.467], [5.41, 7.195, 6.708], [3.884, 3.922, 10.105], [7.196, 5.514, 9.935], [0.272, 2.061, 13.695], [5.585, 6.609, 8.223], [2.811, 0.039, 6.573], [1.893, 1.816, 13.814], [9.612, 7.793, 6.988], [8.996, 4.578, 7.864], [4.389, 8.449, 6.776], [5.712, 3.369, 8.076], [5.632, 8.63, 15.804], [4.192, 0.009, 24.144], [9.604, 3.414, 18.574], [5.665, 0.01, 22.759], [0.362, 1.696, 19.161], [2.9, 8.767, 24.516], [8.185, 7.008, 22.565], [1.924, 0.205, 18.798], [4.613, 10.141, 19.353], [5.766, 1.399, 19.116], [8.188, 3.509, 22.566], [1.749, 3.204, 18.684], [4.193, 3.51, 24.147], [6.777, 5.262, 23.051], [7.269, 8.802, 20.903], [9.866, 5.415, 18.158], [5.66, 7.011, 22.757], [0.094, 1.759, 24.567], [0.093, 8.761, 24.57], [8.346, 0.043, 20.48], [8.622, 5.164, 16.597], [8.02, 3.586, 20.26], [6.611, 5.04, 20.996], [10.052, 10.084, 19.54], [2.939, 0.011, 22.558], [5.34, 8.758, 24.572], [2.086, 8.798, 20.867], [9.445, 3.509, 24.147], [4.913, 7.161, 20.151], [1.526, 5.264, 23.045], [6.845, 3.144, 18.656], [3.895, 5.998, 16.552], [1.637, 7.231, 14.162], [1.53, 1.762, 23.044], [0.409, 7.013, 22.754], [1.637, 9.579, 16.461], [6.78, 1.76, 23.052], [4.171, 2.06, 20.184], [6.878, 1.642, 20.867], [3.022, 0.133, 20.441], [0.735, 8.836, 18.4], [5.665, 3.511, 22.76], [10.299, 1.244, 17.236], [1.529, 8.762, 23.042], [0.414, 0.011, 22.753], [0.091, 5.261, 24.57], [5.338, 5.261, 24.573], [10.478, 7.136, 18.931], [2.826, 3.589, 20.366], [9.442, 7.01, 24.147], [8.191, 0.004, 22.566], [0.937, 5.401, 16.817], [2.576, 7.879, 18.499], [1.849, 5.308, 20.954], [2.712, 4.55, 17.272], [2.937, 3.512, 22.563], [9.447, 0.008, 24.146], [8.151, 5.262, 24.52], [8.154, 1.762, 24.522], [10.428, 10.43, 15.811], [2.897, 5.266, 24.516], [6.578, 3.026, 15.828], [6.953, 7.288, 18.204], [6.778, 8.76, 23.05], [2.933, 7.02, 22.561], [0.412, 3.512, 22.754], [2.901, 1.763, 24.515], [4.19, 7.012, 24.145], [5.341, 1.76, 24.573], [3.001, 6.954, 20.276], [1.67, 1.787, 20.891], [8.151, 8.76, 24.523], [6.899, 6.936, 20.193], [8.254, 9.867, 13.213], [5.374, 0.901, 17.067], [10.011, 6.534, 14.825], [1.218, 7.703, 12.047], [3.541, 5.046, 19.101], [9.778, 8.762, 16.807], [0.248, 5.506, 12.597], [3.552, 5.97, 14.268], [9.841, 8.252, 12.984], [10.074, 2.832, 14.908], [5.906, 6.152, 14.752], [3.811, 9.344, 17.222], [9.354, 1.9, 20.508], [4.373, 3.277, 17.123], [7.388, 0.139, 18.705], [7.571, 9.172, 17.021], [8.48, 5.489, 19.631], [7.898, 7.93, 14.877], [6.11, 5.265, 17.153], [8.652, 2.72, 16.546]]}, "structure_after_r2SCAN": {"cell_angstrom": [10.5, 10.5, 30.0], "elements": "O Si Si Si O O O Si O O O Si Si O Si O Si Si Si O Si O O Si O O O Si Si O O O O O Si O O Si O O Si O O O O Si O O Si O O O O Si O Si O O O Si Si O O Si O O O O O O O O Hf O O Hf O O O O Hf O O Hf Hf O Hf O O O Hf O Hf O O O O O Hf O Hf O O O Hf O O Hf O O Hf Hf O O Hf O O O O Hf Hf O O O O Hf O Hf O O Hf O O O Hf O O O Hf O Hf O O Hf La O La La O O O La O O O La O O O Sm O O La Sm", "tags": "11100011111001000110111001011001110001011000001100101011000001110010000121212211121221122211111221212111221211112122221122111122221211222222112111111111111111111111", "positions_angstrom": [[3.75, 3.245, 12.697], [4.47, 2.919, 11.28], [6.653, 6.972, 9.382], [1.159, 3.825, 6.216], [6.919, 7.622, 6.232], [6.469, 1.469, 6.453], [10.398, 4.291, 10.196], [10.053, 4.226, 11.795], [10.289, 0.281, 13.548], [7.484, 0.612, 11.402], [5.958, 7.705, 10.622], [8.874, 3.632, 6.541], [10.361, 4.846, 8.716], [4.268, 1.541, 14.687], [3.841, 4.795, 6.02], [1.033, 4.197, 7.802], [7.846, 0.888, 7.13], [8.233, 1.244, 10.167], [3.466, 10.426, 10.396], [4.77, 3.497, 5.621], [7.374, 4.101, 10.794], [9.834, 0.814, 10.289], [8.302, 0.017, 15.357], [8.081, 8.376, 7.115], [1.217, 0.791, 8.452], [8.433, 4.47, 11.974], [1.856, 8.238, 7.633], [6.225, 7.452, 14.526], [0.524, 10.494, 9.639], [8.982, 2.022, 6.835], [10.392, 9.069, 9.085], [5.998, 3.453, 11.396], [4.146, 9.42, 11.438], [3.73, 6.932, 12.004], [2.26, 1.358, 7.35], [3.602, 4.779, 7.619], [3.718, 9.927, 8.843], [5.189, 2.01, 15.981], [2.317, 4.683, 5.427], [8.06, 2.868, 9.988], [3.114, 2.453, 14.022], [7.567, 8.204, 8.675], [1.594, 2.268, 6.201], [10.159, 4.002, 5.59], [4.715, 6.122, 5.698], [6.066, 3.047, 6.504], [5.822, 8.265, 13.111], [4.076, 1.395, 10.791], [0.318, 7.854, 8.109], [0.245, 6.421, 8.882], [1.813, 10.205, 10.65], [8.157, 9.908, 6.574], [2.625, 3.615, 15.005], [4.162, 3.597, 8.561], [10.432, 2.702, 12.18], [4.881, 8.01, 11.789], [7.372, 3.883, 5.979], [3.384, 2.216, 8.162], [7.768, 0.681, 8.716], [3.17, 9.232, 7.467], [5.41, 7.195, 6.708], [3.894, 3.899, 10.106], [7.21, 5.519, 9.937], [0.248, 1.849, 13.521], [5.585, 6.609, 8.223], [2.811, 0.039, 6.573], [1.876, 1.576, 13.537], [9.612, 7.793, 6.988], [8.996, 4.578, 7.864], [4.389, 8.449, 6.776], [5.712, 3.369, 8.076], [5.52, 8.279, 15.733], [4.155, -0.204, 23.933], [9.616, 3.215, 18.444], [5.628, -0.203, 22.548], [0.341, 1.466, 18.992], [2.863, 8.553, 24.305], [8.148, 6.795, 22.354], [1.92, -0.007, 18.6], [4.614, 10.002, 19.105], [5.745, 1.276, 18.905], [8.151, 3.296, 22.355], [1.735, 2.943, 18.488], [4.156, 3.296, 23.936], [6.74, 5.049, 22.84], [7.222, 8.608, 20.677], [9.835, 5.219, 18.053], [5.623, 6.797, 22.546], [0.056, 1.546, 24.356], [0.056, 8.547, 24.359], [8.328, -0.154, 20.298], [8.599, 5.021, 16.482], [8.034, 3.379, 20.106], [6.556, 4.795, 20.77], [10.018, 9.846, 19.362], [2.902, -0.203, 22.348], [5.303, 8.545, 24.361], [2.066, 8.597, 20.62], [9.407, 3.296, 23.936], [4.878, 6.94, 19.965], [1.489, 5.051, 22.834], [6.876, 2.99, 18.423], [3.853, 5.657, 16.332], [1.662, 7.15, 14.103], [1.493, 1.548, 22.833], [0.372, 6.8, 22.543], [1.578, 9.439, 16.241], [6.743, 1.546, 22.841], [4.156, 1.866, 20.015], [6.84, 1.467, 20.656], [3.027, -0.062, 20.242], [0.73, 8.628, 18.227], [5.627, 3.297, 22.549], [10.232, 0.971, 17.096], [1.492, 8.549, 22.832], [0.376, -0.202, 22.542], [0.054, 5.048, 24.359], [5.301, 5.048, 24.362], [10.551, 6.921, 18.794], [2.801, 3.377, 20.181], [9.405, 6.797, 23.936], [8.153, -0.21, 22.356], [0.902, 5.185, 16.687], [2.592, 7.706, 18.251], [1.814, 5.092, 20.735], [2.639, 4.248, 17.098], [2.9, 3.299, 22.352], [9.41, -0.206, 23.935], [8.114, 5.049, 24.31], [8.116, 1.549, 24.311], [10.366, 10.221, 15.623], [2.86, 5.053, 24.305], [6.467, 2.887, 15.555], [6.994, 6.968, 18.079], [6.741, 8.547, 22.839], [2.896, 6.806, 22.35], [0.375, 3.299, 22.544], [2.864, 1.55, 24.304], [4.152, 6.798, 23.934], [5.304, 1.546, 24.362], [2.966, 6.743, 20.043], [1.653, 1.563, 20.69], [8.114, 8.546, 24.312], [6.88, 6.706, 20.064], [8.133, 9.699, 13.123], [5.526, 0.656, 16.809], [9.968, 6.421, 14.808], [1.21, 7.67, 12.049], [3.514, 4.81, 18.891], [9.756, 8.512, 16.599], [0.338, 5.358, 12.602], [3.441, 5.692, 14.102], [9.781, 8.103, 12.935], [10.112, 2.578, 14.786], [5.792, 5.923, 14.465], [3.728, 9.262, 17.0], [9.345, 1.673, 20.351], [4.328, 2.917, 17.024], [7.405, 0.057, 18.529], [7.472, 8.96, 16.93], [8.584, 5.284, 19.63], [7.801, 7.697, 14.741], [6.015, 5.041, 16.986], [8.56, 2.492, 16.422]]}, "notes_on_the_results": {"known_limit": "Where our DFT code holds a lanthanide's 4f shell in the core, it uses pslibrary's PAW files with an added f projector. That projector was set by agreement with VASP, so a repeat in VASP isn't wholly independent. "}, "run_times": ["melt and quench of 2 cells with the learned potential PET-MAD, 64 runs (164 atoms): 2,258 to 6,462 s each on 4 vCPUs (AMD EPYC, Intel Xeon).", "r²SCAN relaxation in our DFT code, 128 runs (164 atoms): 135 to 974 s each on 16 vCPUs (AMD EPYC, Intel Xeon).", "HSE06 single point in our DFT code, 4 runs (164 atoms): 419 to 680 s each on 16 vCPUs (AMD EPYC, Intel Xeon)."]}